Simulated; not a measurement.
{"formula": "CaTe2", "space_group": "Pa-3", "property": "spin–orbit splittings at the band edges", "method": {"name": "r²SCAN with spin–orbit coupling", "program": "dft", "known_error": "In our tests on 11 semiconductors with no atom heavier than tellurium, r²SCAN's split-off energies were typically 5% under the measured ones (in Carrier and Wei, arXiv:cond-mat/0403409), while its gaps are usually too narrow, and its spin splittings have had only one test against measurement (Sakano et al., arXiv:1205.3005)."}, "notes": ["The bands, and so the gap, were made self-consistent with spin–orbit coupling, with no atom moved.", "The crystal has an inversion, which with time reversal keeps every level twofold, so no band's spins are split.", "Coordinates of k are in the reciprocal axes of the conventional cell.", "The remaining notes are on the crystal's structure and ground state.", "The gap in r²SCAN+rVV10 is typically 20 to 30% too narrow, by our tests.", "With spin–orbit coupling a gap in r²SCAN+rVV10 is usually too narrow, so it needn't be nearer the real one than the gap without."], "structure": {"cell": {"a": 7.522}, "sites": [["Ca", "4a", 0, 0, 0], ["Te", "8c", 0.3937, 0.3937, 0.3937]], "relaxed_in": "r²SCAN+rVV10", "starting_structure": "a guess, made by putting other elements into another crystal's structure, and relaxing or resizing it with learned potentials"}, "values": {"r²SCAN_gap_without_the_coupling_eV": 2.05, "r²SCAN_gap_with_the_coupling_eV": 1.93, "valence_top_at": "near k = (0.27, 0.27, 0.27)", "conduction_bottom_at": "R", "valence_spin_splitting_meV": 0, "valence_spin_splitting_coefficient_α_eV_Å": 0, "conduction_spin_splitting_meV": 0, "conduction_spin_splitting_coefficient_α_eV_Å": 0}, "ground_state": {"method": "r²SCAN+rVV10", "program": "dft", "energy_above_hull_meV_per_atom": 86, "magnetic_order": "none"}, "notes_on_the_results": {"notes": ["Without the coupling, neither edge is a threefold level that lies clear of the other bands, so no split-off energy is given.", "The remaining notes are on the crystal's structure and ground state.", "Another structure of this formula, one built by analogy with a form of BaTe₂, in space group I4/mcm, lies 40 meV per atom below the crystal."]}, "run_times": {"this_property": ["r²SCAN single point, 2 runs (12 atoms): 3 s (3×3×3 k-mesh) and 4 s (5×5×5 k-mesh) on 4 vCPUs (AMD EPYC).", "r²SCAN single point with band energies, 3 runs (12 atoms, 3×3×3 k-mesh): from 5 s (bands at 17 k-points) to 7 s (bands at 23 k-points) on 4 vCPUs (AMD EPYC), summing to 18 s.", "r²SCAN+SOC single point with band energies (12 atoms, 3×3×3 k-mesh, with a search for the band edges over many further k-points): 23 s on 16 vCPUs (Intel Xeon).", "Together these used 7.8 vCPU-minutes."]}}